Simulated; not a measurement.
{"formula": "Tl2TeI6", "space_group": "P2_1/c", "property": "an insulator's gap by GW with its levels iterated, and r²SCAN's screening held", "method": {"name": "evGW₀, starting from the crystal as relaxed in r²SCAN+rVV10", "program": "VASP 6.6.1; our DFT code", "as_run": ["evGW₀, by VASP on top of our DFT code's G₀W₀, on the structure that r²SCAN+rVV10 relaxed in our DFT code, without spin–orbit coupling or phonons. The levels in G are iterated, while the orbitals and the screening stay r²SCAN's."], "by_quantity": ["band gap, least direct gap: evGW₀"], "in_general": "The quasiparticle levels are put back into the Green's function until they reproduce themselves, while the orbitals and the screening stay r²SCAN's. That suits s and p semiconductors, and fails where r²SCAN's bands are poor. Spin–orbit coupling and phonons are left out. On nine simple solids it missed measured gaps, with phonons' effect removed, by 0.1 eV on average and 0.4 at worst. Our DFT code calculates the first step and VASP the further cycles. Our own scripts extrapolate the first step in plane waves and k-points, add the cycles' change, and interpolate onto denser bands."}, "notes": ["evGW₀, by VASP on top of our DFT code's G₀W₀, on the structure that r²SCAN+rVV10 relaxed in our DFT code, without spin–orbit coupling or phonons. The levels in G are iterated, while the orbitals and the screening stay r²SCAN's.", "Convergence: the first step is our DFT code's, extrapolated in its k-mesh and basis, with a remainder that is fitted to higher cutoffs in small cells. What the cycles add to it is VASP's, on 2 k-points with the screening cut off at 100 eV. The numerical error is about ±0.11 eV, its largest part from interpolating between the mesh's k-points."], "structure": {"cell": {"a": 7.682, "b": 8.34, "c": 13.541, "beta": 123.75}, "sites": [["Tl", "4e", 0.2903, 0.096, 0.753], ["Te", "2a", 0, 0, 0], ["I", "4e", 0.1619, 0.0061, 0.2553], ["I", "4e", 0.2266, 0.6947, 0.0394], ["I", "4e", 0.3616, 0.1917, 0.0443]], "relaxed_in": "r²SCAN+rVV10", "starting_structure": "a measured one from the Crystallography Open Database"}, "values": {"band_gap_by_evGW₀_in_eV": 2.57, "least_direct_gap_by_evGW₀_in_eV": 2.7}, "notes_on_the_results": {"notes": ["Band gap by evGW₀: 2.57 eV, indirect, from a point near k = (0, 0.17, 0.17) to the zone-boundary point k = (0.5, 0, 0). The least direct gap is 2.70 eV, at the zone-boundary point k = (0.5, 0, 0). Here k is in the reciprocal axes of the conventional cell.", "Between the two edge states r²SCAN gives a gap of 1.70 eV, one step of GW from it gives 2.43 and evGW₀ gives 2.57.", "One step keeps only the share Z of the correction, 0.75 at the top and 0.77 at the bottom, and iterating the levels restores part of the rest.", "Spin–orbit coupling narrows r²SCAN's gap by 0.21 eV, which isn't included."], "on_the_method": {"caveats": ["The numerical error is about ±0.11 eV, its largest part from interpolating between the mesh's k-points."], "uncertainty_of_the_calculation": {"band gap": "0.11 eV"}}}, "run_times": {"this_calculation": ["Our DFT code, G₀W₀@r²SCAN quasiparticle energies with their ground state, 2 runs (18 atoms): 26 s (4 k-points, 1,782 bands, 100 eV screening cutoff) and 92 s (1 k-point, 3,632 bands, 165 eV screening cutoff) on 16 vCPUs.", "Our DFT code, G₀W₀@r²SCAN quasiparticle energies with their ground state, 2 runs (18 atoms): 29 s (8 k-points, 1,782 bands, 100 eV screening cutoff) and 2.4 min (1 k-point, 7,027 bands, 260 eV screening cutoff) on 60 vCPUs (AMD EPYC).", "Our DFT code, G₀W₀@r²SCAN quasiparticle energies with their ground state, 2 runs (18 atoms, 1 k-point): 36 s (1,782 bands, 100 eV screening cutoff) and 63 s (1,922 bands, 105 eV screening cutoff) on 4 vCPUs (AMD EPYC).", "Our DFT code, r²SCAN+rVV10 single point with band energies (18 atoms, 18 k-points, bands at 2 k-points): 20 s on 4 vCPUs (AMD EPYC).", "Our DFT code, r²SCAN single point (18 atoms, 18 k-points): 16 s on 4 vCPUs (AMD EPYC).", "Our DFT code, r²SCAN single point (18 atoms, 60 k-points): 14 s on 16 vCPUs (Intel Xeon).", "Our DFT code, r²SCAN single point with band energies, 3 runs (18 atoms, 18 k-points): from 14 s (bands at 17 k-points) to 21 s (bands at 64 k-points) on 16 vCPUs, summing to 52 s.", "Our DFT code, r²SCAN single point with band energies (18 atoms, 18 k-points, bands at 2 k-points): 28 s on 4 vCPUs (Intel Xeon).", "Our DFT code, r²SCAN+SOC single point with band energies (18 atoms, 18 k-points, with a search for the band edges over many further k-points): 1.9 min on 16 vCPUs (Intel Xeon)."]}}